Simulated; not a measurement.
{"formula": "CsYCdSe3", "space_group": "Cmcm", "property": "relaxed structure and ground state", "method": {"name": "vdW-DF-cx", "program": "VASP 6.6.1", "in_general": "The crystal is relaxed with density functional theory in VASP, a plane-wave PAW code, using vdW-DF-cx, a nonlocal van der Waals functional, with spin. DFT starts from a learned potential's guess (PET-MAD or PET-OMat) where that lies near the starting structure, and from the starting structure too where the guess goes far. A few collinear magnetic orders are tried wherever a moment survives, and the relaxation keeps the starting symmetry unless such an order lowers it. All this is at 0 K, for perfectly ordered crystals, without zero-point energy, spin–orbit coupling or a Hubbard U. VASP gives the energies, forces and stresses, and our own optimiser moves the atoms and the cell, with the stress corrected for the finite cutoff."}, "structure": {"cell": {"a": 4.224, "b": 15.772, "c": 11.004}, "sites": [["Cs", "4c", 0, 0.2552, 0.25], ["Y", "4a", 0, 0, 0], ["Cd", "4c", 0, 0.5417, 0.25], ["Se", "4c", 0, 0.938, 0.25], ["Se", "8f", 0, 0.3783, 0.5435]], "relaxed_in": "vdW-DF-cx", "starting_structure": "a measured one from the Crystallography Open Database", "before_relaxation": {"space_group": "Cmcm", "cell": {"a": 4.239, "b": 15.819, "c": 11.064}, "sites": [["Cs", "4c", 0, 0.2576, 0.25], ["Y", "4a", 0, 0, 0], ["Cd", "4c", 0, 0.5423, 0.25], ["Se", "4c", 0, 0.9408, 0.25], ["Se", "8f", 0, 0.3796, 0.5451]]}}, "values": {"volume_Å3_per_atom": 30.54, "density_g_per_cm3": 5.17, "formation_energy_eV_per_atom": -1.405, "band_gap_eV": 2.1, "least_direct_gap_eV": 2.1, "magnetic_order": "none"}, "measured": ["Measured at 153 K: a = 4.239 Å, b = 15.819 Å and c = 11.064 Å (Mitchell et al., Inorganic Chemistry, 2003; COD 4313788). The relaxed volume is 1.2% smaller. In the measured cell, the relaxed fractional coordinates put every atom within 0.05 Å of its measured place."], "notes_on_the_results": {"notes": ["Relaxed CsYCdSe₃: space group Cmcm, 12 atoms in the primitive cell, 30.54 Å³ per atom, 5.17 g/cm³", "Neighbours: Cs has 8 Se (2 at 3.57, 4 at 3.75 and 2 at 3.77 Å). Y has 6 Se (4 at 2.89 and 2 at 2.92 Å) [YSe₆ octahedron, angles 86 to 94°]. Cd has 4 Se (2 at 2.60 and 2 at 2.67 Å) [CdSe₄ tetrahedron, angles 105 to 122°]. Se1 has 2 Cd at 2.67 Å, 2 Y at 2.92 Å and 2 Cs at 3.57 Å. Se2 has 1 Cd at 2.60 Å, 2 Y at 2.89 Å and 3 Cs (2 at 3.75 and 1 at 3.77 Å). The shortest Y–Cd distance is 3.53 Å and Cs–Cd 3.98 Å.", "Formation energy: −1.405 eV per atom, from bcc Cs (space group Im-3m), hcp Y (space group P6_3/mmc), hcp Cd (space group P6_3/mmc) and trigonal Se (space group P3_121).", "Magnetism: no moments survive from a start with parallel spins.", "Band gap (vdW-DF-cx): 2.10 eV, direct, at Γ."]}, "run_times": {"this_calculation": ["VASP, vdW-DF-cx single point, 2 runs (12 atoms): 87 s (20 k-points, spin-polarised, light settings) and 2.9 min (81 k-points) on 16 vCPUs.", "The learned potential PET-OMat, finite-difference Hessian to precondition DFT's relaxation (12 atoms): 13 s on 4 vCPUs (Intel Xeon).", "VASP, vdW-DF-cx relaxation (12 atoms, 20 k-points, 4 steps): 4.8 min on 16 vCPUs (AMD EPYC).", "VASP, vdW-DF-cx single point with band energies (12 atoms, 24 k-points, bands at 53 k-points): 4.0 min on 16 vCPUs (Intel Xeon).", "Together these used 3.5 vCPU-hours."]}}